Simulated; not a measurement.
{"material": "amorphous Zr₅₅Si₃₇La₈ oxynitride with 21% N", "nominal_atomic_percent": {"La": 2.88, "N": 13.43, "O": 50.52, "Si": 13.34, "Zr": 19.83}, "how_its_cells_were_made": "The learned potential PET-MAD-S 1.6 cooled 6 melts of about 98 atoms (starting temperature 3700 to 4100 K) at 82 to 90 K/ps, with its pressure corrected to DFT's, to 45% of their starting temperature, and then to 300 K in a few ps. VASP, in r²SCAN+rVV10 without spin, then relaxed each glass's atoms and volume at 0 K. Springs kept the hot anions from pairing. So fast a quench leaves more disorder than a real glass has, and the composition may really crystallise or unmix.", "cell": "Number 6 of 6. One cell's values scatter about the glass's.", "atoms_in_the_cell": {"La": 3, "N": 13, "O": 49, "Si": 13, "Zr": 19}, "structure": {"method": "A learned potential's quench, last relaxed in r²SCAN+rVV10 by our DFT code.", "cubic_cell_side_angstrom": 10.599, "positions_angstrom": {"La": [[7.25, 9.49, 7.84], [1.07, 0.8, 6.84], [9.59, 5.94, 6.6]], "N": [[6.4, 0.08, 3.22], [1.9, 4.96, 10.19], [3.7, 9.18, 2.69], [0.68, 5.33, 2.43], [3.48, 10.27, 0.11], [8.35, 6.0, 2.15], [8.62, 7.18, 9.84], [0.6, 7.31, 0.56], [3.36, 10.43, 7.82], [4.27, 5.86, 8.46], [2.01, 4.4, 7.72], [9.1, 7.43, 4.39], [5.26, 10.14, 5.89]], "O": [[8.64, 2.07, 1.1], [2.67, 8.17, 9.43], [3.0, 1.46, 2.26], [1.17, 10.05, 1.62], [5.14, 8.66, 9.12], [8.32, 10.38, 10.24], [2.94, 2.26, 6.24], [5.0, 3.32, 7.82], [7.3, 5.69, 5.57], [6.25, 9.45, 0.97], [1.27, 7.9, 3.36], [7.7, 4.67, 7.83], [0.17, 1.16, 9.85], [4.51, 3.9, 0.47], [3.18, 4.37, 3.0], [6.17, 1.47, 0.83], [5.9, 4.68, 3.55], [6.4, 7.03, 7.63], [8.76, 8.78, 1.84], [0.33, 6.77, 8.46], [1.31, 6.51, 5.92], [0.9, 2.78, 1.21], [10.03, 3.34, 7.82], [9.33, 0.51, 3.23], [2.98, 6.53, 1.43], [7.6, 2.73, 9.37], [9.35, 1.84, 5.69], [9.1, 8.23, 6.93], [2.39, 2.29, 9.46], [10.19, 3.13, 3.49], [6.0, 8.24, 4.25], [6.69, 1.12, 7.43], [7.85, 9.73, 5.36], [7.76, 2.99, 3.4], [5.15, 2.2, 4.33], [2.63, 10.06, 5.35], [9.28, 0.49, 7.92], [5.67, 7.05, 2.19], [3.92, 6.76, 3.98], [6.67, 3.24, 5.86], [3.91, 4.8, 5.82], [3.54, 7.93, 6.71], [7.13, 4.08, 0.84], [0.01, 9.65, 5.22], [0.94, 1.3, 4.27], [10.51, 9.22, 9.38], [9.64, 4.46, 10.52], [6.13, 6.41, 10.24], [1.56, 4.07, 4.96]], "Si": [[4.68, 7.95, 3.23], [5.37, 7.03, 8.89], [9.86, 1.68, 4.18], [2.6, 3.87, 6.23], [9.69, 0.04, 9.44], [6.4, 3.23, 4.18], [9.24, 8.79, 5.41], [3.76, 9.5, 6.43], [7.27, 2.52, 0.31], [3.65, 9.5, 9.19], [6.37, 9.85, 4.64], [10.27, 7.61, 9.71], [1.48, 5.84, 0.94]], "Zr": [[8.2, 2.48, 7.36], [1.53, 9.89, 3.72], [5.71, 5.09, 6.84], [5.03, 1.73, 6.37], [3.64, 3.98, 9.27], [7.23, 6.49, 3.84], [1.89, 1.12, 0.48], [0.63, 3.53, 9.43], [10.01, 7.23, 2.49], [2.4, 8.55, 0.96], [9.16, 4.0, 1.96], [4.63, 5.13, 1.93], [7.89, 5.14, 9.76], [4.79, 0.28, 1.87], [2.32, 6.57, 7.8], [1.69, 3.02, 3.04], [2.07, 6.02, 4.13], [7.29, 7.81, 0.8], [7.94, 0.15, 1.8]]}}, "density": {"method": "The volume that VASP's r²SCAN+rVV10 gave after the learned potential's quench.", "known_error": "It was 4% from the measured density (root mean square) in 45 oxide glasses and dense films.", "g_per_cm3": 4.85}, "thermal_conductivity": {"method": "Calculated by the harmonic theory of Allen and Feldman, in r²SCAN+rVV10 without spin, by our plane-wave PAW DFT code. That relaxed the cell's atoms again at its volume, to 0.003 eV/Å, and found its force constants by perturbation theory, at 500 eV and Γ. They were interpolated to 4×4×4 wavevectors, with the long-ranged forces of the Born charges. A mode's diffusivity sums its couplings to the others by the heat flux, and we gave that sum's delta function a Gaussian's standard deviation of 1.3 meV, which is four spacings of the lower half of the modes. The modes have Bose–Einstein statistics, and the structure is frozen at every temperature. Anharmonicity, the long free paths of sound waves, any electrons' heat and a film's interfaces are left out.", "known_error": "It usually reads low, and it failed its check on films. For about 55 bulk oxide glasses at room temperature, it gave a median 0.8 of the measured value, and 0.65 to 1.1 for eight in ten. About a quarter of those were measured as diffusivities, which we multiplied by our own heat capacities. For 19 oxide and nitride films the median was 0.8 too, but that range was 0.5 to 1.6, and it predicted the changes between one laboratory's films no better than assuming none. In–Zn and In–Ga–Zn oxides read 0.45 to 0.75, and no oxide of Hf or Zr could be checked. Other temperatures are nearly unchecked, and the cold values can be much lower still, as Si₃N₄'s was at 100 K.", "at_300_k_w_per_m_k": 0.866, "along_x_y_and_z_at_300_k_w_per_m_k": [0.895, 0.828, 0.875], "by_temperature_w_per_m_k": {"100 K": 0.424, "150 K": 0.595, "200 K": 0.717, "250 K": 0.804, "300 K": 0.866, "400 K": 0.947, "500 K": 0.994, "600 K": 1.02}}, "dielectric_response": {"method": "Perturbation theory in r²SCAN+rVV10 by our DFT code, on a shifted 2×2×2 mesh, with the ions' part from the harmonic modes at Γ. One soft mode can dominate that part in a cell.", "known_error": "These weren't themselves checked against measurements. In 356 oxide cells both constants were a median 2% above those of a method in VASP, whose static constant erred by about 25% against measured oxides. That one was 1.6 to 1.8 times too high for five of nine films with much La or Zr, and only 0.4 to 0.6 of the four highest measured constants, those of Nb₂O₅, SrTa₂O₆, LaLuO₃ and a bismuth borate.", "electronic_dielectric_constant": 4.5, "static_dielectric_constant": 22.7, "mean_born_charges_e": {"La": 4.36, "N": -2.78, "O": -2.37, "Si": 3.46, "Zr": 4.97}}, "run_times": ["r²SCAN+rVV10 relaxation, perturbation theory with a field and Allen–Feldman sums in our DFT code (97 atoms): 430 s on 16 vCPUs (AMD EPYC)."]}